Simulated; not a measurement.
{"fragment": "IrOCp", "formula": "IrC5H5O", "abbreviations": {"Cp": "cyclopentadienyl, C5H5"}, "face": "Ir(111)", "about": "Part of a network of reactions for the thermal atomic layer deposition of Ir on itself. The slab was cut from the crystal at rev-vdW-DF2's lattice (a = 3.859 Å), and is 11.1 Å thick, with its lowest 67% of atoms held. In rev-vdW-DF2's tests of this slab with Cl, CO and an adatom, a finer k-mesh than the energies' moved an energy of adsorption by up to 0.02 eV (1.0%), a wider cell (where the site was the same) by 0.05 eV (2.3%), and more held layers by 0.06 eV (2.9%), where the percentages are of those energies' mean size.", "method": "Plane-wave PAW DFT. rev-vdW-DF2 made the structures and vibrations, from starts that learned potentials proposed, and r²SCAN+rVV10, optB88-vdW and RPBE are single points on those structures. optB88-vdW is close kin to rev-vdW-DF2, so their agreement shows little, and RPBE has no dispersion, so it binds large fragments too weakly. A star marks what is adsorbed. Each fragment is alone in its cell on a clean face, where a film that grows is crowded and rough. Energies are electronic, with no zero-point energy unless they say so. The slab is Ir96, with its lowest 64 atoms held, in a cell of 1.03 nm² by 30 Å, with a dipole correction. Its k-mesh is 2×2 shifted for structures and 3×3 shifted for energies, which are extrapolated from a Gaussian smearing of 0.2 eV. Each energy had a search for lower electronic states. rev-vdW-DF2's also tested for a magnet, and the other methods have spin only where it found one. Free molecules and solids were relaxed in rev-vdW-DF2 too, in cells and meshes of their own, and each method has one cutoff for them and the slab. Atoms count as bonded within 1.22 times the sum of their covalent radii plus 0.1 Å, and hollows of different stacking aren't told apart. Wavenumbers are with the slab held still, so by the reduced mass the stretch of a bond to one of its atoms is too low, by up to about half where that atom is much the lighter.", "search": "The learned potential PET-MAD relaxed 112 starts, which were made by docking it at random sites. It then tried 96 changes to the lowest. Another learned potential relaxed 144 more starts. DFT relaxed 6 of the proposed structures. Its state came from none of those searches' starts, but from a second search or a saddle's descent.", "known_errors": ["Against 9 binding energies of H, O and small molecules on Ru, Rh and Ir, derived from measurements, the mean absolute error was 0.33 eV (29% of the mean size) in rev-vdW-DF2, 0.49 (43%) in r²SCAN+rVV10, 0.33 (29%) in optB88-vdW and 0.29 (25%) in RPBE. In rev-vdW-DF2, all of them were too strong. RPBE's error is mostly that of NH₃ and two alkanes, which it binds too weakly or not at all. In rev-vdW-DF2, 7 differences between them of over 0.2 eV (0.61 on average) were 25% off, and 100% had the right sign. So rev-vdW-DF2 missed our pass mark (0.2 eV and 25%, with differences under 50% off and 85% right in sign). Trends between faces are barely tested. No measured case had a halogen, a precursor or a large ligand, or was on Mo or a compound.", "In all 26 whole reactions that were checked against tabulated enthalpies (of metal halides, carbonyls and RuO₄), all four methods put the way from the gaseous precursor to the film too far uphill, by a mean 1.6 to 1.9 eV a molecule (47% to 57% of the mean size). Their spread doesn't show this error, and how it's shared among the steps is unknown.", "A random 75 early fragments were searched again, about three times as hard and from another seed. In rev-vdW-DF2 that found a state over 0.1 eV lower (3% of a mean formation energy) in 6 of them, by at most 0.8 eV. The larger ones among them had had about 50 to 65 starts on PET-MAD, where later ones have 112."], "first_starts_that_became_something_else_on_PET-MAD": {"Ir(cyclo[CHCHCHCHCHO])*": 2, "Ir(Cp)* + O*": 2}, "formation_energy_eV": {"reaction": "Ir(solid) + 5 CH4(g) + H2O(g) → IrO(Cp)* + 8.5 H2(g)", "rev-vdW-DF2": 5.54, "r²SCAN+rVV10": 6.07, "optB88-vdW": 5.53, "RPBE": 7.54, "range": "2.01 eV, 33% of their mean size (0.54 eV without RPBE)", "signs": "agree"}, "in_rev-vdW-DF2": {"bonded": "Ir to 3 Ir; C to 1 Ir (×4)", "bonds_to_the_slab_Å": {"Ir1–Ir(s)": [2.47, 2.49, 2.99], "C2–Ir(s)": [2.12], "C4–Ir(s)": [2.23], "C6–Ir(s)": [2.19], "C10–Ir(s)": [2.16]}, "own_bonds_Å": {"C2–C4": 1.49, "C4–C6": 1.44, "Ir1–C8": 2.08, "C6–C8": 1.51, "C2–C10": 1.51, "C8–C10": 1.51, "Ir1–O12": 1.73}, "bader_charge_e": -0.15, "bader_charges_e": {"Ir1": 0.67, "C2": -0.09, "C4": -0.1, "C6": -0.07, "C8": -0.1, "C10": -0.08, "O12": -0.66}, "work_function_eV": {"clean": 5.75, "with_it": 5.13}, "d_band_centre_of_the_bonded_atoms_when_clean_eV": -2.13, "largest_move_of_a_slab_atom_Å": 0.22, "wavenumbers_cm-1": "59 81 133 148 157 160 230 265 348 410 436 591 615 733 748 845 868 883 907 911 927 953 963 1004 1016 1037 1168 1209 1219 1293 1312 2862 2994 3032 3035 3085", "poses_and_their_eV_above_it_on_the_structures_mesh": [["Ir to 3 Ir; C to 1 Ir (×4)", 0.0], ["Ir to 3 Ir; O to 2 Ir", 0.31], ["Ir to 3 Ir; O to 2 Ir", 0.32], ["Ir to 3 Ir; O to 1 Ir", 0.4], ["Ir to 4 Ir; C to 1 Ir (×2); O to 1 Ir", 0.72]], "structure_Å": "Ir1 0.00 0.00 2.04; C2 -4.16 -0.90 2.09; H3 -4.86 -1.46 2.72; C4 -4.21 0.59 2.17; H5 -5.12 1.12 2.45; C6 -2.89 1.12 2.35; H7 -2.71 2.12 2.76; C8 -1.97 -0.03 2.71; H9 -1.79 -0.05 3.81; C10 -2.69 -1.24 2.18; H11 -2.45 -2.20 2.66; O12 1.01 0.44 3.37; Ir(s) -1.96 -1.24 0.15; Ir(s) 0.82 -1.25 0.05; Ir(s) -0.60 1.28 0.02; Ir(s) -4.69 -1.22 0.06; Ir(s) -3.34 1.22 0.21"}, "notes_on_the_results": {"doubts": ["It has a ring that lies on the slab, and holds its Ir by only one carbon, so it's well on the way to splitting."]}, "run_times": ["a search for a fragment's poses with the learned potential PET-MAD (108 atoms): 769 s on 16 vCPUs (Intel Xeon).", "relaxations with a learned potential, and not DFT (108 atoms): 16 s on one shared H100.", "rev-vdW-DF2 relaxation of a slab, 7 runs (96 to 108 atoms): 58 to 752 s each on 16 vCPUs (AMD EPYC, Intel Xeon).", "rev-vdW-DF2 single point on a slab, with a search for lower electronic states, 3 runs (96 to 108 atoms): 37 to 648 s each on 16 vCPUs (AMD EPYC).", "r²SCAN+rVV10 single point on a slab, with a search for lower electronic states, 2 runs (96 to 108 atoms): 276 to 431 s each on 16 vCPUs (AMD EPYC).", "optB88-vdW single point on a slab, with a search for lower electronic states, 2 runs (96 to 108 atoms): 70 to 144 s each on 16 vCPUs (AMD EPYC).", "RPBE single point on a slab, with a search for lower electronic states, 2 runs (96 to 108 atoms): 52 to 81 s each on 16 vCPUs (AMD EPYC).", "rev-vdW-DF2 force constants of an adsorbate by finite differences in the DFT code, 2 runs (108 atoms): 1,342 to 1,391 s each on 16 vCPUs (AMD EPYC)."]}